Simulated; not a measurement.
{"formula": "Hg2PBrCl", "space_group": "C2/m", "property": "point defect", "of": {"defect": "Cl vacancy"}, "method": {"name": "r²SCAN+rVV10 supercell at one k-point, searched from several starting structures in PBEsol, corrected for its size, and set against HSE06's band edges", "program": "VASP 6.6.1, with our DFT code for the band edges and the permittivity, and pydefect 0.10.1 for the correction", "known_error": "Seven anion vacancies' levels were 0.6 eV from measured ones on average; formation energies were 0.5 eV off for Schottky and Frenkel pairs, nearly all in halides, and a like calculation of neutral oxygen vacancies was 0.8 eV off."}, "notes": ["Charges from +3 to −1 were calculated, in a supercell of 50 atoms whose images lie 11.2 Å apart. There, at one mean-value k-point, away from Γ, VASP relaxed 15 defect structures with PBEsol, and then, with r²SCAN+rVV10, the best at each charge that the defect held. A relaxation stops, often at its first step in the second functional, once it is predicted to gain under 4 meV more in the first or 8 meV in the second, and that gain is counted. One that runs out of steps may have up to 50 meV left. The size correction (after Kumagai and Oba) uses a static permittivity of 17 to 27 by axis.", "The remaining notes are on the crystal's structure and ground state.", "The gap in r²SCAN+rVV10 is typically 20 to 30% too narrow, by our tests."], "caution": "Some of these results are doubtful; see the notes after them.", "structure": {"cell": {"a": 8.857, "b": 8.064, "c": 7.735, "beta": 117.53}, "sites": [["Hg", "4e", 0.25, 0.25, 0], ["Hg", "4i", 0.2227, 0, 0.4266], ["P", "4i", 0.139, 0, 0.081], ["Br", "4h", 0, 0.2293, 0.5], ["Cl", "4i", 0.391, 0, 0.7826]], "relaxed_in": "r²SCAN+rVV10", "starting_structure": "a calculated one, made by putting other elements into a structure from the Materials Project or the Crystallography Open Database and relaxing it with the learned potential PET-OMat"}, "values": {"host_band_gap_eV": 2.13, "stable_charges": [1, -1], "transition_levels": [{"charges": "+1/-1", "above_valence_band_eV": 1.63, "below_conduction_band_eV": 0.51}], "formation_energy_with_fermi_level_at_valence_band_top_eV": {"+1": -1.07, "-1": 2.18}, "formation_energy_with_fermi_level_in_mid_gap_eV": -0.01, "growth_for_these_energies": {"chemical_potentials_from_elements_at_0_K_eV": {"Cl": -1.22}, "in_equilibrium_with": ["solid Hg₇P₄Br₆ from the Materials Project", "solid Hg₂PCl₂ from the Materials Project", "solid HgBr from the Materials Project"]}}, "ground_state": {"method": "r²SCAN+rVV10", "program": "our DFT code", "energy_above_hull_meV_per_atom": 0, "magnetic_order": "none"}, "notes_on_the_results": {"notes": ["Aligned by the mean electrostatic potential, HSE06's valence-band top lies 0.33 eV below r²SCAN+rVV10's, and its conduction-band bottom 0.25 eV above r²SCAN+rVV10's, whose gap is 1.55 eV with the supercell's settings. These values leave out spin–orbit coupling, which narrows the ground state's gap by 0.04 eV. Unless it is said below, a deep level stays put while those edges move, so its depth changes by that edge's shift.", "The level (+1/−1) takes more than one electron at once (negative U), and there the charge 0 lies 0.50 eV higher by a hydrogen-like estimate.", "At a charge of +1, one Br atom nearby moves 1.7 Å towards the site, and then has 3 Hg at 2.67 to 3.08 Å. At a charge of −1, one Hg atom nearby moves 2.2 Å, into the empty site, and then has 4 Hg at 3.20 to 3.87 Å, 1 Cl at 3.21 Å, 4 Br at 3.28 to 3.34 Å and 1 P at 3.90 Å.", "By these energies the crystal can't form from Br₂ and Cl₂ at 1000 K and 1 bar (−1.08 eV for Br and −1.20 eV for Cl), so the growth that needs the least of those gases is taken, whether or not it is the best.", "With the Fermi level less than 1.07 eV above the valence-band top its energy is below zero, so it would form until it had pushed the Fermi level back.", "At a charge of −1 it has in effect become Hg on Cl's site beside a vacancy of Hg. No barrier to that change was calculated, so a plain vacancy may persist, with other levels. Only the nearest neighbours are listed, so longer bonds may be left out."]}, "run_times": {"this_property": ["Our DFT code, r²SCAN single point, 2 runs (10 atoms): 13 s (45 k-points) and 25 s (175 k-points) on 4 vCPUs (Intel Xeon).", "Our DFT code, r²SCAN single point with band energies (10 atoms, 45 k-points, bands at 104 k-points): 10 s on 16 vCPUs (Intel Xeon).", "Our DFT code, r²SCAN single point with band energies, 3 runs (10 atoms): from 11 s (45 k-points, bands at 11 k-points) to 18 s (45 k-points, bands at 31 k-points) on 4 vCPUs (Intel Xeon), summing to 44 s.", "Our DFT code, HSE06 single point with band energies (10 atoms, 45 k-points, bands at 6 k-points): 82 s on 16 vCPUs (Intel Xeon).", "Our DFT code, r²SCAN DFPT Γ-point phonons, permittivity and Born charges with their ground state (10 atoms, 60 k-points, further k-points of its own for the field's response): 1.7 min on 16 vCPUs (Intel Xeon).", "Our DFT code, r²SCAN DFPT Γ-point phonons with their ground state (10 atoms, 245 k-points): 94 s on 16 vCPUs (Intel Xeon).", "pydefect, finite-size charge corrections, 14 runs: 2 s each on 4 vCPUs, summing to 28 s.", "Its runs, timed or not, include those on the perfect crystal, and any on an element, but not those behind its hull of competing phases."]}}